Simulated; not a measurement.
{"formula": "Y2InSe", "space_group": "Cmcm", "property": "Bader charges", "method": {"name": "r²SCAN+rVV10, with Bader's analysis of the density", "program": "our DFT code", "known_error": "In our tests on over 100 crystals, our DFT code's and VASP's mean charges of an element differed by 0.01 e in the median, and by about 0.3 e at most, in perchlorates, where our DFT code's match a calculation with all the electrons."}, "notes": ["Sites are numbered by element in the order of the structure's list, and are given only where an element's atoms differ by 0.05 e or more.", "A Bader charge is not an oxidation state: in a salt it's usually smaller, and in an alloy it also counts how the atoms share the space.", "Our own script averages the atoms' charges, and gives any maximum of the density on a bond between two like atoms of a non-metal or metalloid to those atoms.", "Electrons between the atoms, as in an electride, count as an atom's unless the density has a maximum there."], "values": {"mean_charges_e": {"Y": 1.61, "In": -1.59, "Se": -1.62}, "charges_of_unlike_sites_e": {"Y1": 1.52, "Y2": 1.69}, "mean_basin_volumes_Å3": {"Y": 17.5, "In": 34.3, "Se": 33.6}}, "structure": {"cell": {"a": 4.31, "b": 22.81, "c": 4.187}, "sites": [["Y", "4c", 0, 0.0692, 0.25], ["Y", "4c", 0, 0.3177, 0.25], ["In", "4c", 0, 0.4559, 0.25], ["Se", "4c", 0, 0.193, 0.25]], "relaxed_in": "r²SCAN+rVV10", "starting_structure": "a calculated one from the Alexandria database"}, "ground_state": {"method": "r²SCAN+rVV10", "program": "our DFT code", "energy_above_hull_meV_per_atom": 0, "magnetic_order": "none"}, "run_times": {"this_property": ["Our DFT code, r²SCAN+rVV10 single point with Bader charges (8 atoms, 480 k-points): 13 s on 16 vCPUs (AMD EPYC)."]}}